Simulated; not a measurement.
{"formula": "KNO2", "space_group": "Cm", "property": "large polarons", "method": {"name": "r²SCAN, by Fröhlich's model and Feynman's solution of it, from the band masses, the Born charges and the vibrations at Γ", "program": "dft", "known_error": "In our tests on six simple semiconductors and halides, the electrons' coupling lay within 20% of the value that follows from measurements in five (listed by Devreese, arXiv:cond-mat/0004497) and was half of it in CuCl (whose measured phonon we took from memory), and holes, edges of d or f bands and compounds of Pb, Bi or Po weren't tested."}, "notes": ["Masses are in electron masses, at the polar phonons' energy from each band edge, and α is the Fröhlich coupling. The model leaves out short-range forces, which can trap a carrier whatever its α.", "Here k is in the reciprocal vectors of the cell that is given.", "The remaining notes are on the crystal's structure and ground state.", "The gap in r²SCAN is typically 20 to 30% too narrow, by our tests."], "caution": "Some of these results are doubtful; see the notes after them.", "values": {"electron_frohlich_coupling": 15.1, "electron_polaron_binding_meV": null, "electron_polaron_mass_m_e": null, "hole_frohlich_coupling": 12.7, "hole_polaron_binding_meV": null, "hole_polaron_mass_m_e": null, "mean_longitudinal_polar_phonon_meV": 32}, "structure": {"cell": {"a": 6.912, "b": 5.713, "c": 4.098, "beta": 116.6}, "sites": [["K", "2a", 0, 0, 0], ["N", "2a", 0.479, 0, 0.4173], ["O", "4b", 0.0757, 0.3143, 0.566]], "relaxed_in": "r²SCAN", "starting_structure": "a calculated one from the Materials Project"}, "ground_state": {"method": "r²SCAN", "program": "dft", "energy_above_hull_meV_per_atom": 16, "magnetic_order": "none"}, "notes_on_the_results": {"notes": ["ε∞ is 2.05 and ε₀ is 4.30, and 1/ε∞ − 1/ε₀, as a mean over directions, is 0.254. The longitudinal polar modes that screen most lie between 17 and 159 meV. One mean stands for them only roughly.", "Electrons, at a point near k = (0.16, 0.01, −0.29): the conductivity mass is 6.5, and α uses ⟨√m⟩² = 7.4. Summed over the polar modes, α is 15.14, and with a mean phonon of 32 meV the length √(ħ/2mω) is 4.0 Å. The polaron is bound by 857 meV, and its mass is 11000. With the band's anisotropy, the coupling is taken to add to the polaron's mass as α = 17.60 would in a round band. By direction and band, the masses run from about 4.4 to 23 or more, so one mass stands for them only roughly. The polaron's binding and mass count as no value, since so strongly coupled a carrier may well trap itself and hop, which a large polaron's model doesn't describe. At the zone-boundary point k = (0, 0, 0.5) the conduction bands are within 0.04 eV of this edge, which a parabola with that conductivity mass wouldn't be, so the electrons' values are rough.", "Holes, at the zone-boundary point k = (0, 0, 0.5): the conductivity mass is 3.8, and α uses ⟨√m⟩² = 5.2. Summed over the polar modes, α is 12.66, and with a mean phonon of 33 meV the length √(ħ/2mω) is 4.7 Å. The polaron is bound by 654 meV, and its mass is 7500. With the band's anisotropy, the coupling is taken to add to the polaron's mass as α = 18.48 would in a round band. By direction and band, the masses run from about 1.5 to 23 or more, so one mass stands for them only roughly. The polaron's binding and mass count as no value, since so strongly coupled a carrier may well trap itself and hop, which a large polaron's model doesn't describe."]}, "run_times": {"this_property": ["r²SCAN DFPT Γ-point phonons, permittivity and Born charges with their ground state (4 atoms, 120 k-points, further k-points of its own for the field's response): 15 s on 4 vCPUs (AMD EPYC).", "r²SCAN single point with band energies, 5 runs (4 atoms, 120 k-points): from 5 s (bands at 1 k-point) to 14 s (bands at 393 k-points) on 4 vCPUs (AMD EPYC), summing to 36 s.", "Together these used 3.4 vCPU-minutes."]}}